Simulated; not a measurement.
{"formula": "Ca3Ga2O6", "space_group": "I4/mmm", "property": "electric field gradients and quadrupole couplings", "method": {"name": "r²SCAN", "program": "dft", "known_error": "In our tests on 74 crystals, 83 quadrupole couplings of various elements lay typically 10% from the measured ones, and within 25% four times in five, though small ones can be far off."}, "notes": ["The gradients are for atoms at rest. Vzz is the tensor's principal value of largest size. A coupling is the size of eQVzz/h, for the isotope's tabulated quadrupole moment Q (Stone, IAEA, INDC(NDS)-0833, 2021). A site's number counts its element's sites in the structure's order.", "The remaining notes are on the crystal's structure and ground state.", "The gap in r²SCAN is typically 20 to 30% too narrow, by our tests."], "values": {"sites": {"Ca1": {"Vzz_1e21_V_per_m2": -2.17, "asymmetry": 0.0, "isotope": "43Ca", "quadrupole_coupling_size_MHz": 2.14, "highest_NQR_line_MHz": 0.458}, "Ca2": {"Vzz_1e21_V_per_m2": -3.68, "asymmetry": 0.0, "isotope": "43Ca", "quadrupole_coupling_size_MHz": 3.63, "highest_NQR_line_MHz": 0.778}, "Ga": {"Vzz_1e21_V_per_m2": 2.63, "asymmetry": 0.0, "Vzz_axis": "along c (towards a neighbouring O)", "isotope": "69Ga", "quadrupole_coupling_size_MHz": 10.9, "highest_NQR_line_MHz": 5.43}, "O1": {"Vzz_1e21_V_per_m2": 2.97, "asymmetry": 0.0, "isotope": "17O", "quadrupole_coupling_size_MHz": 1.84, "highest_NQR_line_MHz": 0.551}, "O2": {"Vzz_1e21_V_per_m2": 8.07, "asymmetry": 0.64, "isotope": "17O", "quadrupole_coupling_size_MHz": 5.0, "highest_NQR_line_MHz": 1.4}}}, "structure": {"cell": {"a": 3.766, "c": 18.958}, "sites": [["Ca", "2a", 0, 0, 0], ["Ca", "4e", 0, 0, 0.1821], ["Ga", "4e", 0, 0, 0.3977], ["O", "4e", 0, 0, 0.2999], ["O", "8g", 0, 0.5, 0.0818]], "relaxed_in": "r²SCAN", "starting_structure": "a calculated one from the Open Quantum Materials Database"}, "ground_state": {"method": "r²SCAN", "program": "dft", "energy_above_hull_meV_per_atom": 68, "magnetic_order": "none"}, "notes_on_the_results": {"notes": ["By Löwdin's projections, Ga's p orbital along the axis of Vzz holds 0.46 electrons, and the two across it 0.48 each on average. These counts move charge from anions to cations, so they compare only between sites with like neighbours, and to about 0.03 electron. In our tests an imbalance of under 0.2 electron followed the gradient poorly."]}, "run_times": {"this_property": ["r²SCAN single point with electric field gradients (11 atoms, 288 k-points): 6 s on 4 vCPUs (AMD EPYC).", "r²SCAN single point (11 atoms, 288 k-points): 9 s on 4 vCPUs (AMD EPYC).", "Together these used 60 vCPU-seconds."]}}